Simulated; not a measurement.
{"title": "Selective deposition: Hf(NMe₂)₄ [tetrakis(dimethylamido)hafnium] on a layer of the inhibitor SiMe₂(nOct)(NMe₂) [(dimethylamino)dimethyl(octyl)silane] on bare Cu(111)", "layer": {"each_molecule_binds_by": "SiMe₂(nOct)(NMe₂) → SiC₁₂H₂₈N* + ½ H₂", "molecules_in_the_full_cell": 2, "molecules_per_nm2": 1.3, "note": "The layer is taken as given here, whether or not it would form and last at a process's temperature."}, "notation": "A star marks what is bound to the surface, and an inhibitor's group is written as its formula in square brackets.", "series": [{"series": "Selective deposition: Hf(NMe₂)₄ [tetrakis(dimethylamido)hafnium] on a layer of SiMe₂(nOct)(NMe₂) [(dimethylamino)dimethyl(octyl)silane] on each surface", "what_changes": "the surface"}, {"series": "Selective deposition: each precursor on a layer of SiMe₂(nOct)(NMe₂) [(dimethylamino)dimethyl(octyl)silane] on bare Cu(111)", "what_changes": "the precursor"}, {"series": "Selective deposition: Hf(NMe₂)₄ [tetrakis(dimethylamido)hafnium] on a layer of each inhibitor on bare Cu(111)", "what_changes": "the inhibitor"}], "method": {"slab": "The slab was cut from the bulk crystal, with 4 atomic layers. The lowest 2 are held at the bulk's places. Its pattern was then repeated in a wider cell. Learned potentials proposed the layer's packing. For this record DFT relaxed all but the 54 held atoms of the slab's 192 (Cu₁₀₈Si₂C₂₄H₅₆N₂), in a periodic cell of 13.08 by 13.08 Å at 120° (1.48 nm²) that is 30 Å high. Those atoms and that height are the full layer's.", "dft": "Plane-wave PAW DFT, with a cutoff of 510 eV (around which the plane waves fade out), a 2×2 mesh of k-points shifted from Γ by 0.5 and 0.5 of a step, Gaussian smearing of 0.2 eV and a dipole correction. Each gas is one molecule in a box, at the same cutoff. Structures were converged on r²SCAN+rVV10's own forces, to 0.05 eV/Å, or at worst 0.1, unless a doubt says otherwise, by our optimiser, in which a learned potential only chooses the next point. Each energy is then a single point with a search for lower electronic states, magnetic ones included. The values in optB88-vdW and rev-vdW-DF2 are such single points on r²SCAN+rVV10's structures, and not those methods' own minima or saddles.", "search": "The structures were proposed by the potential PET-MAD (PET-MAD-S 1.6, learned from r²SCAN without spin), with D3(BJ) added. For binding, the whole precursor was dropped on the layer from up to 28 starts, and the lowest were briefly annealed with the layer. A reaction's own start counts as bound too, unless the potential's way in to it has a hump that would hinder it. A lower start behind such a hump is noted, or listed as a reaction if it binds by over 1.8 eV. Each search's energies count from the lowest, in DFT, of a few forms of the layer alone, among them any lower one that it had itself made. These reactions were searched, unless a note says otherwise: up to three sorts with the face itself, at the roomiest places that the layer leaves, and the likeliest of a few sorts of attack on the inhibitor. For each, the precursor was lowered into the layer from up to 28 starts, held with its bonds half made, and annealed. The lowest structures were climbed to saddles, or scanned along those bonds. Where the top was low, the precursor was also drawn back out by stages, to look for a higher point on its way in. DFT then converged the best path's top and its products, but didn't follow the path between them. A saddle has a negative curvature in DFT along the reacting bonds, and may have soft unstable motions besides. Where none was reached, the top is a structure that springs held, without the springs' energy, which can lie above or below the true saddle. Where the way in has a top too, the values are for the one whose free energy at 500 K is estimated to be higher, and each rate takes whichever is higher by its own method and temperature. A second learned potential also annealed some of the best structures, and its structure is used where DFT found that clearly lower. A lower pose or path, or another reaction altogether, may exist.", "warnings": "The optimiser's points go through the program's interface for dynamics, which can warn of a trajectory's energy whenever the search jumps to an unrelated structure. A real change of electronic state at a given structure shows against its single point, and is then listed as a doubt.", "states": "All of these are r²SCAN+rVV10's, unless a key names another method. An atom's number is its place in the cell, and a bonded neighbour is any atom within about 1.3 times the sum of the covalent radii, which at a saddle can be a mere contact. Energies count from the surface before the step, with any arriving gas far away. The dipole is the whole cell's, and is positive where its positive end is on top. The room above a site is the mean distance to the inhibitors' nearest heavy atom from points 1.5, 3 and 4.5 Å above it, each counted up to 6 Å. Positions are those of the precursor and the atoms that hold it, with the vacuum along +z.", "rates": "Rates are by transition-state theory, from each named method's energies on r²SCAN+rVV10's structures, with a value for each temperature. The spread is the range of the methods' logarithms. rev-vdW-DF2 and optB88-vdW are close kin, so their agreement shows little. Gases are ideal, with their translation, rigid rotation, symmetry number and spin. Estimated vibrations come from a rule of ours, which turns a gas's rigid motions into soft vibrations and is fitted to calculated ones, so their prefactors are only typical ones. On 919 calculated states, most of them outside that fit, it misses the free energy's thermal part by 12% on average (about 13-fold in a rate at 280 °C), and by far more with bulky ligands, so it's shifted to match a like calculated state where there is one. For a bulky precursor that is bonded or reacting on an insulator's layer, that shift instead comes from fits of ours to how tightly its structure is held, made on about 4,000 calculated states. With each face left out in turn, they miss those states' thermal part by 5% on average (about threefold in a rate at 250 °C). They're less sure in the most crowded states, and at a top that is no saddle. On a conductor's layer the same fits are used, and are less sure, since they were made on insulators. They're corrected there by half of their mean miss on the clean face, for that precursor or else for others. Every site is taken to cover 0.2 nm², to match the calculated one, to ignore its neighbours and to trap each molecule that strikes it while it's empty. Desorption follows from that by detailed balance. “At once” marks a constant over kT/h, about 10¹³ s⁻¹, where this theory fails and no spread is given. A reaction's rate is how fast an unreacted site is converted for good, if that were its only reaction. A product can fall back until its by-product leaves, or until a further step uses it up, which is assumed to take a second. Only the time that a site spends unreacted is counted, so a rate can exceed that step's. An H atom that splits off an arriving molecule on a metal is assumed not to return. The rate includes the wait for a molecule, so it can't exceed the collisions, and methods that all reach that limit may still differ on the barrier. Tunnelling, other conformers and a weakly bound molecule's free gliding are left out, so the spread isn't the whole error. These are single steps on an ideal face, and not rates of growth."}, "known_errors": ["This method's transition states missed our check against measurements: r²SCAN+rVV10 put 18 of 19, mostly of small molecules on silicon and metals, lower against the gas than experiments do, and was off by 0.38 eV on average (76% of their mean size, or 3.7 decades in a rate at 250 °C), and rev-vdW-DF2 by 0.30 eV (59%). A second check judged r²SCAN+rVV10's mean errors by pass marks that we fixed beforehand. Its measurements are mostly of small molecules, and its desorptions mostly of weakly bound ones, near 200 K. The 55 free-energy barriers to desorption from metals were 22% off, mostly too high, which passes, but is no better than guessing one value for all (rev-vdW-DF2 was 30% off, mostly too low, and misses). Without Au and Ag r²SCAN+rVV10's error is 32%, which would miss. The 31 on bare oxides and graphite were 18% off, which passes (rev-vdW-DF2 was 29% off, and misses). The 20 prefactors of desorption were 1.5 decades off, mostly too high, which only just passes, but is no better than guessing one value for all. The 16 free-energy barriers to a first reaction on metals were 26% off, mostly too low, which misses (rev-vdW-DF2 was 26% off, mostly too low, and misses). The 14 free-energy barriers to a layer's decomposition on metals were 51% off, mostly too high, which misses, and is no better than guessing one value for all (rev-vdW-DF2 was 50% off, and misses). The worst was four times too high, in a perfect layer that left its fragments no free site, and 3 more layers gave no value. The 10 chances that a precursor reacts at a collision were 4.2 decades off, too high in 8, which misses, and is no better than guessing one value for all (rev-vdW-DF2 was 4.0 decades off, too high in 8, and misses). About half of those references are our estimates from the dose that saturates a face, whereas the calculation is for its best site. The 12 chances that H₂ or CH₄ reacts at a collision with a metal were 1.6 decades off, too high in 12, which passes (rev-vdW-DF2 was 1.0 decades off, too high in 10, and passes). The 43 full layers' densities were 27% off, which misses. On metals the outcome was right for 42 of 43 molecules that react on heating, and 18 of 27 that leave whole, which misses. Another 5 of its slowest cases hadn't ended. No rate was checked for a precursor of Mo, Ru or Hf, on a native oxide, or for any precursor on a layer.", "The layer is one packing in a small periodic cell, on an ideal slab, and a missing molecule repeats in every cell. A real layer has a range of gaps, and boundaries and dirt, and can spread aside to make room. A co-reactant can also change it, as by hydrolysing a silane's remaining ligands. So these numbers don't say whether a real film grows. No barrier in a layer has been checked against a measurement.", "Forty cases on layers were searched again, from another seed and with twice the effort. In r²SCAN+rVV10, 76 bound states moved by 0.06 eV on average (5% of the binding), and three were lower by 0.2 to 0.9 eV. 126 reactions' tops moved by 0.15 eV (13% of their mean distance from the gas's level): 12 were lower by 0.2 to 1.3 eV, and 14 higher by 0.2 to 1.0. So the fastest rate at 250 °C moved over a hundredfold on 17 of 75 faces. Both searches share their potentials and their rules for sites, and can miss the same path.", "Outside the rates, energies are electronic ones, extrapolated to no smearing, with no zero-point, thermal or entropy terms and no spin–orbit coupling. They hold for this slab and coverage, and the slab's size wasn't varied for this case.", "These are calculated steps on ideal slabs, and no forecast of whether or where a film grows, even where the methods agree. A rule that we built on such steps called 22 of 50 published cases of selective deposition rightly (44%), where always saying “no selectivity” gets 25."], "on_the_full_layer": {"the_layer_alone": {"room_above_the_roomiest_site_Å": 2.4, "work_function_eV": 3.48, "dipole_e_Å": 1.21}, "binding": {"value": {"quantity": "adsorption energy of the whole precursor, which is negative where it binds", "eV": {"r²SCAN+rVV10": -0.75, "optB88-vdW": -1.0, "rev-vdW-DF2": -0.68}, "agreement": "The slab's 3 methods with dispersion agree on the sign, and span 0.32 eV, or 43% of r²SCAN+rVV10's value."}, "held_by": "no bond or hydrogen bond, going by distances", "shortest_distances_Å": {"its H to an inhibitor's H": 2.13}, "height_of_its_Hf_above_the_undisturbed_layer's_highest_heavy_atom_Å": 1.8, "bader_charge_of_the_bound_molecule_e": 0.02}, "reactions": [{"sort": "scission of one of its C–H bonds", "equation": "Hf(NMe₂)₄ → C₈H₂₃HfN₄* + H*, by C–H scission"}, {"sort": "scission of its Hf–NMe₂ bond", "equation": "Hf(NMe₂)₄ → Hf(NMe₂)₃* + NMe₂*", "outcome": "DFT converged a saddle.", "doubts": ["Some of these results are doubtful; see the notes after them."], "values": [{"quantity": "energy of the saddle, from the layer and the gas apart", "eV": {"r²SCAN+rVV10": 0.35, "optB88-vdW": 0.39, "rev-vdW-DF2": 0.7}, "agreement": "The slab's 3 methods with dispersion agree on the sign, and span 0.35 eV, or 100% of r²SCAN+rVV10's value."}, {"quantity": "barrier, from the bound precursor to the saddle", "eV": {"r²SCAN+rVV10": 1.1, "optB88-vdW": 1.39, "rev-vdW-DF2": 1.38}, "agreement": "The slab's 3 methods with dispersion span 0.29 eV, or 26% of r²SCAN+rVV10's value."}, {"quantity": "reaction energy with all the products on the surface, from the layer and the gas apart", "eV": {"r²SCAN+rVV10": 0.36, "optB88-vdW": 0.58, "rev-vdW-DF2": 0.85}, "agreement": "The slab's 3 methods with dispersion agree on the sign, and span 0.49 eV, or 136% of r²SCAN+rVV10's value."}], "states": [{"state": "the reaction's top", "energy_eV": 0.35, "lengths_Å": {"Hf193–N195": 2.95, "Hf193–Cu82": 2.87, "N195–Cu83": 2.09}, "height_of_its_Hf_above_the_undisturbed_layer's_highest_heavy_atom_Å": -3.8, "bonded_neighbours_Å": {"Cu82": "9 Cu at 2.48 to 2.54, Hf193 2.87", "Cu83": "N195 2.09, 9 Cu at 2.47 to 2.70, Hf193 2.86", "Hf193": "N213 2.03, N222 2.04, N204 2.04, Cu83 2.86, Cu82 2.87, Cu94 3.16", "N195": "C196 1.46, C194 1.46, Cu83 2.09, Cu103 2.15"}, "bader_charges_e": {"Cu82": -0.2, "Cu83": 0.05, "Hf193": 2.28, "N195": -1.15}, "work_function_eV": 3.46, "dipole_e_Å": 1.23}, {"state": "the products on the surface", "energy_eV": 0.36, "lengths_Å": {"Hf193–N195": 4.05, "Hf193–Cu82": 2.85, "N195–Cu83": 2.07}, "height_of_its_Hf_above_the_undisturbed_layer's_highest_heavy_atom_Å": -3.7, "bonded_neighbours_Å": {"Cu82": "9 Cu at 2.47 to 2.58, Hf193 2.85", "Cu83": "N195 2.07, 9 Cu at 2.52 to 2.69", "Hf193": "N222 2.02, N204 2.05, N213 2.05, Cu82 2.85, Cu94 3.08, Cu99 3.20", "N195": "C194 1.46, C196 1.46, Cu103 1.98, Cu83 2.07"}, "bader_charges_e": {"Cu82": -0.28, "Cu83": 0.17, "Hf193": 2.25, "N195": -1.1}, "work_function_eV": 3.12, "dipole_e_Å": 1.5}], "notes_on_the_results": {"doubts": ["Its saddle wasn't followed down to the reactants and the products.", "The search moved inhibitors by up to 2.8 Å across the face, and the energies include that. No barrier to those moves was calculated, so the layer may block more than this shows."]}}, {"sort": "an attack at the N that anchors the inhibitor, with a ligand going to the face's Cu", "equation": "[C₁₂H₂₈NSi]* + Hf(NMe₂)₄ → NMe₂* + [C₁₂H₂₈NSi]Hf(NMe₂)₃*", "outcome": "DFT converged a saddle. On the way in between the inhibitors, the potential found no hump that lay above both its own top of the reaction and a level 1.1 eV under the gas.", "doubts": ["Some of these results are doubtful; see the notes after them."], "values": [{"quantity": "energy of the saddle, from the layer and the gas apart", "eV": {"r²SCAN+rVV10": 1.11, "optB88-vdW": 0.78, "rev-vdW-DF2": 1.25}, "agreement": "The slab's 3 methods with dispersion agree on the sign, and span 0.47 eV, or 42% of r²SCAN+rVV10's value."}, {"quantity": "barrier, from the bound precursor to the saddle", "eV": {"r²SCAN+rVV10": 1.87, "optB88-vdW": 1.78, "rev-vdW-DF2": 1.93}, "agreement": "The slab's 3 methods with dispersion span 0.15 eV, or 8% of r²SCAN+rVV10's value."}, {"quantity": "reaction energy with all the products on the surface, from the layer and the gas apart", "eV": {"r²SCAN+rVV10": 0.38, "optB88-vdW": 0.17, "rev-vdW-DF2": 0.53}, "agreement": "The slab's 3 methods with dispersion agree on the sign, and span 0.36 eV, or 95% of r²SCAN+rVV10's value."}], "states": [{"state": "the reaction's top", "energy_eV": 1.11, "lengths_Å": {"Hf193–N185": 2.29, "Hf193–N195": 2.68, "N195–Cu84": 2.48}, "height_of_its_Hf_above_the_undisturbed_layer's_highest_heavy_atom_Å": -1.5, "bonded_neighbours_Å": {"Cu84": "9 Cu at 2.51 to 2.78", "N185": "C186 1.48, C184 1.49, Si151 1.84, Hf193 2.29", "Hf193": "N222 2.02, N204 2.02, N213 2.06, N185 2.29, N195 2.68, C184 2.73", "N195": "C194 1.45, C196 1.46, Hf193 2.68"}, "bader_charges_e": {"Cu84": 0.14, "N185": -1.46, "Hf193": 2.42, "N195": -1.15}, "work_function_eV": 3.39, "dipole_e_Å": 1.29}, {"state": "the products on the surface", "energy_eV": 0.38, "lengths_Å": {"Hf193–N185": 2.27, "Hf193–N195": 5.79, "N195–Cu84": 2.04}, "height_of_its_Hf_above_the_undisturbed_layer's_highest_heavy_atom_Å": -0.5, "bonded_neighbours_Å": {"Cu84": "N195 2.04, 9 Cu at 2.51 to 2.65", "N185": "C186 1.49, C184 1.50, Si151 1.85, Hf193 2.27", "Hf193": "N204 2.00, N222 2.00, N213 2.00, N185 2.27", "N195": "C194 1.45, C196 1.46, Cu86 2.03, Cu84 2.04"}, "bader_charges_e": {"Cu84": 0.18, "N185": -1.49, "Hf193": 2.37, "N195": -1.1}, "work_function_eV": 2.26, "dipole_e_Å": 2.22}], "notes_on_the_results": {"doubts": ["Its saddle wasn't followed down to the reactants and the products."]}}], "rates": {"celsius": [150, 250, 350], "gas_pressure_Pa": 10, "log10_collisions_with_a_site_per_second": [4.1, 4.1, 4.0], "the_whole_molecule": {"vibrations": "estimated", "entropy_of_adsorption_J_per_mol_K_at_250_C_and_1_bar": -215, "desorption": {"log10_prefactor_per_second_at_250_C": 19.1, "arrhenius_activation_energy_eV_at_250_C": {"r²SCAN+rVV10": 0.64, "optB88-vdW": 0.88}, "log10_rate_constant_per_second": {"r²SCAN+rVV10": [11.4, 12.9, "at once"], "rev-vdW-DF2": [12.3, "at once", "at once"], "optB88-vdW": [8.6, 10.6, 11.9], "spread": [3.7, null, null]}}, "log10_share_of_sites_taken_if_it_did_not_react": {"r²SCAN+rVV10": [-7.3, -8.8, -9.8], "rev-vdW-DF2": [-8.2, -9.5, -10.4], "optB88-vdW": [-4.4, -6.5, -7.9], "spread": [3.8, 3.0, 2.5]}}, "reactions": [{"equation": "Hf(NMe₂)₄ → C₈H₂₃HfN₄* + H*, by C–H scission"}, {"equation": "Hf(NMe₂)₄ → Hf(NMe₂)₃* + NMe₂*", "note": "By r²SCAN+rVV10 at 150 °C its product mostly falls back, so its rate rests on the assumed further step, and would be higher if that is quicker.", "vibrations": "estimated", "over_its_transition_state_from_the_bound_molecule": {"log10_prefactor_per_second_at_250_C": 9.1, "log10_rate_constant_per_second": {"r²SCAN+rVV10": [-3.5, -1.1, 0.5], "rev-vdW-DF2": [-6.8, -3.8, -1.7], "optB88-vdW": [-6.9, -3.9, -1.8], "spread": [3.4, 2.8, 2.3]}}, "log10_rate_per_site_per_second_if_it_were_the_only_reaction": {"r²SCAN+rVV10": [-24.1, -23.3, -22.8], "rev-vdW-DF2": [-29.9, -28.0, -26.7], "optB88-vdW": [-26.7, -25.4, -24.5], "spread": [5.8, 4.7, 3.9]}}, {"equation": "[C₁₂H₂₈NSi]* + Hf(NMe₂)₄ → NMe₂* + [C₁₂H₂₈NSi]Hf(NMe₂)₃*, where the inhibitor's group is in square brackets", "note": "By r²SCAN+rVV10 at 150 °C its product mostly falls back, so its rate rests on the assumed further step, and would be higher if that is quicker.", "vibrations": "estimated", "over_its_transition_state_from_the_bound_molecule": {"log10_prefactor_per_second_at_250_C": 9.3, "log10_rate_constant_per_second": {"r²SCAN+rVV10": [-12.4, -8.3, -5.4], "rev-vdW-DF2": [-13.2, -8.9, -6.0], "optB88-vdW": [-11.4, -7.4, -4.7], "spread": [1.8, 1.5, 1.3]}}, "log10_rate_per_site_per_second_if_it_were_the_only_reaction": {"r²SCAN+rVV10": [-21.5, -20.6, -20.0], "rev-vdW-DF2": [-23.2, -22.1, -21.3], "optB88-vdW": [-18.9, -18.6, -18.3], "spread": [4.3, 3.5, 3.0]}}]}}, "on_the_layer_with_one_molecule_missing": {"the_layer_alone": {"room_above_the_roomiest_site_Å": 5.2, "work_function_eV": 3.87, "dipole_e_Å": 0.89}, "binding": {"value": {"quantity": "adsorption energy of the whole precursor, which is negative where it binds", "eV": {"r²SCAN+rVV10": -1.58, "optB88-vdW": -1.62, "rev-vdW-DF2": -1.2}, "agreement": "The slab's 3 methods with dispersion agree on the sign, and span 0.42 eV, or 27% of r²SCAN+rVV10's value."}, "held_by": "bonding of its N to the face's Cu and bonding of its Hf to the face's Cu", "shortest_distances_Å": {"its Hf to the face's Cu": 3.19, "its N to the face's Cu": 2.08}, "height_of_its_Hf_above_the_undisturbed_layer's_highest_heavy_atom_Å": -1.6, "bader_charge_of_the_bound_molecule_e": 0.04}, "reactions": [{"sort": "scission of one of its C–H bonds", "equation": "Hf(NMe₂)₄ → C₈H₂₃HfN₄* + H*, by C–H scission", "outcome": "DFT converged a saddle, which in the learned potential leads from the whole precursor to the products. On the way in between the inhibitors, the potential found no hump that lay above both its own top of the reaction and a level 1.1 eV under the gas.", "values": [{"quantity": "energy of the saddle, from the layer and the gas apart", "eV": {"r²SCAN+rVV10": -0.61, "optB88-vdW": -0.79, "rev-vdW-DF2": -0.44}, "agreement": "The slab's 3 methods with dispersion agree on the sign, and span 0.35 eV, or 57% of r²SCAN+rVV10's value."}, {"quantity": "barrier, from the bound precursor to the saddle", "eV": {"r²SCAN+rVV10": 0.97, "optB88-vdW": 0.83, "rev-vdW-DF2": 0.76}, "agreement": "The slab's 3 methods with dispersion span 0.21 eV, or 22% of r²SCAN+rVV10's value."}, {"quantity": "reaction energy with all the products on the surface, from the layer and the gas apart", "eV": {"r²SCAN+rVV10": -1.3, "optB88-vdW": -0.85, "rev-vdW-DF2": -0.61}, "agreement": "The slab's 3 methods with dispersion agree on the sign, and span 0.69 eV, or 53% of r²SCAN+rVV10's value."}], "states": [{"state": "the reaction's top", "energy_eV": -0.61, "lengths_Å": {"C152–H155": 1.84, "H155–Cu96": 1.83, "C152–Cu97": 3.01}, "height_of_its_Hf_above_the_undisturbed_layer's_highest_heavy_atom_Å": -0.2, "bonded_neighbours_Å": {"Cu96": "H155 1.83, 9 Cu at 2.50 to 2.55", "Cu97": "H155 1.76, 9 Cu at 2.50 to 2.54", "C152": "H157 1.09, H156 1.09, N153 1.32", "H155": "Cu97 1.76, Cu101 1.80, Cu96 1.83"}, "bader_charges_e": {"Cu96": 0.04, "Cu97": 0.06, "C152": 0.6, "H155": -0.26}, "work_function_eV": 3.07, "dipole_e_Å": 1.55}, {"state": "the products on the surface", "energy_eV": -1.3, "lengths_Å": {"C152–H155": 2.91, "H155–Cu96": 3.1, "C152–Cu97": 2.14}, "height_of_its_Hf_above_the_undisturbed_layer's_highest_heavy_atom_Å": -2.1, "bonded_neighbours_Å": {"Cu96": "N153 2.06, 9 Cu at 2.47 to 2.64, Hf151 3.10", "Cu97": "C152 2.14, 9 Cu at 2.48 to 2.57", "C152": "H157 1.10, H156 1.10, N153 1.42, Cu97 2.14, Cu101 2.34", "H155": "Cu100 1.67, Cu104 1.76"}, "bader_charges_e": {"Cu96": 0.17, "Cu97": 0.09, "C152": 0.11, "H155": -0.34}, "work_function_eV": 3.46, "dipole_e_Å": 1.22}], "positions_Å": {"the reaction's top": "Cu96 -1.46 10.04 12.17; Cu97 0.71 11.30 12.16; Cu101 0.71 8.80 12.16; Hf151 -2.25 9.52 16.63; C152 0.28 10.44 15.02; N153 -0.86 10.82 15.57; C154 -1.21 12.22 15.41; H155 0.03 10.07 13.23; H156 1.04 11.18 14.77; H157 0.61 9.41 15.14; H158 -1.90 12.53 16.20; H159 -1.72 12.36 14.44; H160 -0.33 12.86 15.42; C161 -1.45 6.84 15.75; N162 -2.62 7.68 15.94; C163 -3.86 7.00 15.65; H164 -1.35 6.52 14.69; H165 -0.53 7.37 16.02; H166 -1.50 5.93 16.37; H167 -4.70 7.69 15.74; H168 -4.02 6.16 16.33; H169 -3.87 6.60 14.62; C170 -0.99 10.52 19.08; N171 -1.36 9.28 18.42; C172 -0.99 8.11 19.19; H173 -1.31 11.39 18.48; H174 0.09 10.60 19.22; H175 -1.47 10.61 20.07; H176 -1.28 7.20 18.66; H177 0.09 8.08 19.37; H178 -1.49 8.11 20.17; C179 -4.59 10.64 15.59; N180 -3.96 10.52 16.90; C181 -4.73 11.09 17.97; H182 -3.96 10.20 14.80; H183 -5.56 10.12 15.54; H184 -4.75 11.69 15.30; H185 -4.20 10.98 18.92; H186 -4.92 12.16 17.80; H187 -5.71 10.60 18.06"}}], "not_searched": ["No further reaction was searched, since in the learned potential the precursor reacts freely with the face itself."], "rates": {"celsius": [150, 250, 350], "gas_pressure_Pa": 10, "log10_collisions_with_a_site_per_second": [4.1, 4.1, 4.0], "the_whole_molecule": {"vibrations": "estimated", "entropy_of_adsorption_J_per_mol_K_at_250_C_and_1_bar": -274, "desorption": {"log10_prefactor_per_second_at_250_C": 22.2, "arrhenius_activation_energy_eV_at_250_C": {"r²SCAN+rVV10": 1.53, "rev-vdW-DF2": 1.14, "optB88-vdW": 1.56}, "log10_rate_constant_per_second": {"r²SCAN+rVV10": [4.0, 7.5, 9.8], "rev-vdW-DF2": [8.5, 11.2, 12.9], "optB88-vdW": [3.5, 7.1, 9.5], "spread": [5.0, 4.1, 3.4]}}, "log10_share_of_sites_taken_if_it_did_not_react": {"r²SCAN+rVV10": [-0.2, -3.4, -5.8], "rev-vdW-DF2": [-4.4, -7.1, -8.9], "optB88-vdW": [-0.1, -3.0, -5.5], "spread": [4.3, 4.1, 3.4]}}, "reactions": [{"equation": "Hf(NMe₂)₄ → C₈H₂₃HfN₄* + H*, by C–H scission", "note": "By r²SCAN+rVV10 at 150 °C its H could return within a second, so its rate holds only if that H is carried off.", "vibrations": "estimated", "over_its_transition_state_from_the_bound_molecule": {"log10_prefactor_per_second_at_250_C": 16.0, "arrhenius_activation_energy_eV_at_250_C": {"r²SCAN+rVV10": 0.89, "rev-vdW-DF2": 0.69, "optB88-vdW": 0.75}, "log10_rate_constant_per_second": {"r²SCAN+rVV10": [5.4, 7.4, 8.8], "rev-vdW-DF2": [7.9, 9.4, 10.5], "optB88-vdW": [7.1, 8.8, 10.0], "spread": [2.5, 2.0, 1.7]}}, "log10_reverse_rate_constant_per_second": {"r²SCAN+rVV10": [10.0, 11.6, 12.6], "rev-vdW-DF2": ["at once", "at once", "at once"], "optB88-vdW": ["at once", "at once", "at once"]}, "log10_chance_that_a_colliding_molecule_reacts_before_it_leaves": {"r²SCAN+rVV10": [0.0, -0.3, -1.2], "rev-vdW-DF2": [-3.8, -5.2, -6.0], "optB88-vdW": [-1.0, -2.9, -4.1], "spread": [3.8, 4.9, 4.8]}, "log10_rate_per_site_per_second": {"r²SCAN+rVV10": [4.1, 3.8, 2.9], "rev-vdW-DF2": [0.3, -1.1, -2.0], "optB88-vdW": [2.4, 1.2, -0.1], "spread": [3.8, 4.9, 4.9]}}]}}, "run_times": ["annealing of the layer with the learned potential PET-MAD and D3(BJ), 2 runs (150 to 192 atoms): 426 to 781 s each on 16 vCPUs (AMD EPYC, Intel Xeon).", "search for the precursor's poses on the layer with the learned potential PET-MAD and D3(BJ), 2 runs (187 to 229 atoms): 781 to 1,314 s each on 16 vCPUs (AMD EPYC, Intel Xeon).", "search for the precursor's reaction in the layer with the learned potential PET-MAD and D3(BJ), 4 runs (187 to 229 atoms): 3,354 to 6,356 s each on 16 vCPUs (AMD EPYC, Intel Xeon).", "r²SCAN+rVV10 relaxation of a molecule in the DFT code, with the learned potential PET-MAD choosing the steps (37 atoms): 169 s on 16 vCPUs (AMD EPYC).", "r²SCAN+rVV10 single point of a molecule in the DFT code, with a search for lower electronic states (37 atoms): 47 s on 16 vCPUs (AMD EPYC).", "r²SCAN+rVV10 relaxation, with the learned potential PET-MAD choosing the steps, 21 runs (150 to 229 atoms): 69 to 6,878 s each on 16 vCPUs (AMD EPYC, Intel Xeon).", "anneals by molecular dynamics, and relaxations with a learned potential, and not DFT, 11 runs (187 to 229 atoms): 120 to 257 s each on one shared H100.", "r²SCAN+rVV10 single point, with a search for lower electronic states, 12 runs (150 to 229 atoms): 1,157 to 5,397 s each on 16 vCPUs (AMD EPYC, Intel Xeon).", "r²SCAN+rVV10 search for a saddle in the DFT code, with the learned potential PET-MAD choosing the steps, 8 runs (187 to 229 atoms): 434 to 7,236 s each on 16 vCPUs (AMD EPYC, Intel Xeon).", "a run of the DFT code that needed more memory, 9 runs (229 atoms): 657 to 3,085 s each on 16 vCPUs (AMD EPYC, Intel Xeon).", "r²SCAN+rVV10 single point, with a search for lower electronic states (229 atoms): 1,401 s on 32 vCPUs (AMD EPYC).", "rev-vdW-DF2 single point, with a search for lower electronic states, 8 runs (150 to 229 atoms): 504 to 3,627 s each on 16 vCPUs (AMD EPYC, Intel Xeon).", "optB88-vdW single point, with a search for lower electronic states, 8 runs (150 to 229 atoms): 632 to 1,922 s each on 16 vCPUs (AMD EPYC, Intel Xeon).", "rev-vdW-DF2 single point of a molecule in the DFT code, with a search for lower electronic states (37 atoms): 23 s on 16 vCPUs (AMD EPYC).", "optB88-vdW single point of a molecule in the DFT code, with a search for lower electronic states (37 atoms): 24 s on 16 vCPUs (AMD EPYC).", "optB88-vdW single point, with a search for lower electronic states, 4 runs (229 atoms): 404 to 2,453 s each on 32 vCPUs (AMD EPYC, Intel Xeon).", "rev-vdW-DF2 single point, with a search for lower electronic states, 4 runs (229 atoms): 529 to 1,900 s each on 32 vCPUs (Intel Xeon)."]}